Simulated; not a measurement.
{"formula": "KNa3Zn2Ge2", "space_group": "Pm", "property": "relaxed structure and formation energy", "method": {"name": "r²SCAN", "program": "dft", "known_error": "On alloys and other crystals with few anions or none in our tests, it missed measured formation enthalpies by 0.05 eV per atom and volumes by 1.5% on average. Its competing phases and elements may have used any of our builds. Put on one zero, their energies agreed within 0.13 meV per atom in nine of ten, but about one magnetic run in fifty ended in another state."}, "notes": ["A learned potential took the relaxation's first steps, and DFT finished it. No distortion of lower symmetry was looked for, except any that an order of spins or orbitals brings, so the crystal may be unstable against one.", "The hull is built from a list of measured and predicted phases of these elements, in the same method. Most of those were relaxed by a learned potential and then loosely by DFT, which in a few left the potential's cell as it was.", "A label such as Na1 counts that element's sites, in the structure's order.", "The formation energy is relative to bcc K, bcc Na, hcp Zn and diamond Ge.", "Our list of phases has no other structure of this formula, so none was compared."], "caution": "Some of these results are doubtful; see the notes after them.", "structure": {"cell": {"a": 5.938, "b": 5.551, "c": 6.277, "beta": 103.47}, "sites": [["K", "1a", 0, 0, 0], ["Na", "1a", 0.358, 0, 0.6621], ["Na", "1b", 0.0842, 0.5, 0.3789], ["Na", "1b", 0.7223, 0.5, 0.6994], ["Zn", "2c", 0.5499, 0.251, 0.1877], ["Ge", "1a", 0.7894, 0, 0.4612], ["Ge", "1b", 0.3003, 0.5, 0.9211]], "relaxed_in": "r²SCAN", "before_relaxation": {"source": "a calculated one from the Open Quantum Materials Database", "space_group": "Pm", "cell": {"a": 6.01, "b": 5.642, "c": 6.266, "beta": 103.44}, "sites": [["K", "1a", 0, 0, 0], ["Na", "1a", 0.3593, 0, 0.6518], ["Na", "1b", 0.0775, 0.5, 0.3769], ["Na", "1b", 0.7113, 0.5, 0.7018], ["Zn", "2c", 0.5463, 0.2513, 0.184], ["Ge", "1a", 0.7916, 0, 0.46], ["Ge", "1b", 0.2901, 0.5, 0.9159]]}}, "values": {"formation_energy_eV_per_atom": -0.182, "energy_above_hull_meV_per_atom": 22, "cohesive_energy_eV_per_atom": 2.03, "band_gap_eV": 0.0, "states_at_fermi_level_per_eV_per_atom": 0.02, "unenhanced_sommerfeld_coefficient_mJ_per_K2_per_mol_of_atoms": 0.05, "density_g_per_cm3": 3.17, "volume_Å3_per_atom": 25.15, "magnetic_order": "none", "dimensions_of_bonding": 3, "is_polar": true, "nearest_neighbours_Å": {"Zn–Ge": 2.4, "Na–Ge": 3.11, "Na–Na": 3.27, "K–Ge": 3.32}, "neighbours": {"K": "4 Ge (1 at 3.32, 2 at 3.40 and 1 at 3.41 Å), 6 Na at 3.33 to 3.91 Å and 4 Zn (2 at 3.46 and 2 at 3.49 Å)", "Na1": "4 Ge (1 at 3.11, 2 at 3.27 and 1 at 3.32 Å), 2 K at 3.33 and 3.91 Å, 4 Na at 3.49 Å and 4 Zn (2 at 3.52 and 2 at 3.70 Å)", "Na2": "4 Na (1 at 3.27, 2 at 3.49 and 1 at 3.85 Å), 4 Ge (1 at 3.35, 2 at 3.38 and 1 at 3.41 Å), 4 Zn (2 at 3.41 and 2 at 3.54 Å) and 2 K at 3.61 Å", "Na3": "4 Ge (1 at 3.14, 2 at 3.22 and 1 at 3.39 Å), 4 Na (1 at 3.27, 2 at 3.49 and 1 at 3.85 Å), 4 Zn (2 at 3.43 and 2 at 3.72 Å) and 2 K at 3.54 Å", "Zn": "2 Ge at 2.40 Å (178° apart), 2 Zn at 2.76 and 2.79 Å, 6 Na at 3.41 to 3.72 Å and 2 K at 3.46 and 3.49 Å", "Ge1 and Ge2": "2 Zn at 2.40 Å (70 to 71° apart), 6 Na at 3.11 to 3.41 Å and 2 K at 3.32 to 3.41 Å"}, "lowest_mixture_of_other_formulas": [{"formula": "Na2ZnGe", "space_group": "Cmcm", "share_of_atoms": 0.75, "formation_energy_eV_per_atom": -0.202, "structure_is_from": "the Materials Project"}, {"formula": "K2ZnGe", "space_group": "Cmcm", "share_of_atoms": 0.25, "formation_energy_eV_per_atom": -0.208, "structure_is_by_analogy": true}], "energy_above_that_mixture_meV_per_atom": 22}, "notes_on_the_results": {"notes": ["The states at the Fermi level are averaged over about 0.1 eV. Its bands overlap so little that this average may be what gives it most of them, so they and the Sommerfeld coefficient are only rough.", "No moments survive from a start with parallel spins.", "Any gap is under 0.05 eV, as the valence and conduction bands touch or nearly do.", "Its bands, in r²SCAN, touch or overlap only slightly, and that functional can close a real gap."]}, "run_times": {"relaxation_and_ground_state": ["The learned potential PET-MAD, first guess at the structure, which DFT may not use (8 atoms): 8 s on 4 vCPUs (AMD EPYC).", "r²SCAN single point, 4 runs (8 atoms): from 15 s (168 k-points, light settings) to 52 s (168 k-points, spin-polarised, light settings) on 4 vCPUs (Intel Xeon), summing to 1.9 min.", "r²SCAN single point (8 atoms, 490 k-points): 23 s on 16 vCPUs (Intel Xeon).", "r²SCAN relaxation (8 atoms, 90 k-points, 5 steps): 11 s on 16 vCPUs (Intel Xeon).", "r²SCAN single point with band energies, 2 runs (8 atoms, 120 k-points): 16 s (bands at 202 k-points) and 37 s (bands at 1,073 k-points) on 16 vCPUs (Intel Xeon).", "r²SCAN single point with band energies (8 atoms, 120 k-points, bands at 31 k-points): 29 s on 4 vCPUs (Intel Xeon).", "Together these used 33 vCPU-minutes."]}}